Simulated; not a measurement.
{"formula": "YCuZrS4", "space_group": "Imma", "property": "band gap", "method": {"name": "HSE06, without phonons or spin–orbit coupling, but for the values that name the coupling", "program": "dft", "known_error": "In our tests on nine compounds of Cu with an early transition metal, HSE06 was usually too wide, by 0.3 eV on average, and in two such oxides of Ag it was within 0.25."}, "notes": ["The change that spin–orbit coupling makes to the gap is from HSE06 made self-consistent with it."], "structure": {"cell": {"a": 7.468, "b": 7.609, "c": 10.706}, "sites": [["Y", "4a", 0, 0, 0], ["Cu", "4e", 0, 0.25, 0.6218], ["Zr", "4c", 0.25, 0.25, 0.25], ["S", "8h", 0, 0.0113, 0.2548], ["S", "8i", 0.2446, 0.25, 0.4891]], "relaxed_in": "r²SCAN", "starting_structure": "a calculated one from the Alexandria database"}, "values": {"band_gap_eV": 0.81, "gap_type": "direct", "valence_top_at": "Γ", "conduction_bottom_at": "Γ", "least_direct_gap_eV": 0.81, "band_gap_with_spin_orbit_eV": 0.81, "least_direct_gap_with_spin_orbit_eV": 0.81}, "ground_state": {"method": "r²SCAN", "program": "dft", "energy_above_hull_meV_per_atom": 8, "band_gap_eV": 0.14, "magnetic_order": "none"}, "run_times": {"this_property": ["HSE06 single point with band energies, 4 runs (14 atoms): from 17 s (3×3×3 k-mesh, bands at 3 k-points) to 36 s (3×3×3 k-mesh, bands at 4 k-points) on 16 vCPUs (AMD EPYC), summing to 1.8 min.", "HSE06 single point, 2 runs (14 atoms): 29 s (3×3×3 k-mesh) and 60 s (48 k-points) on 16 vCPUs (AMD EPYC).", "r²SCAN+SOC single point with band energies (14 atoms, 48 k-points, with a search for the band edges over many further k-points): 13 s on 16 vCPUs (AMD EPYC).", "HSE06+SOC single point (14 atoms, 3×3×3 k-mesh): 71 s on 16 vCPUs (AMD EPYC).", "HSE06+SOC single point with band energies (14 atoms, 3×3×3 k-mesh, bands at 4 k-points): 1.9 min on 32 vCPUs (AMD EPYC).", "Together these used 2.2 vCPU-hours."]}}